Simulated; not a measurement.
{"formula": "K3Pa2PuSe6", "space_group": "C2/m", "property": "a calculation that gave no result", "of": {"calculation": "a fit to the energies of spin orders", "settings": {"transition": "Néel"}}, "method": {"name": "a fit to the energies of spin orders, for the crystal as relaxed in r²SCAN+rVV10", "program": "The DFT code for the ground state"}, "notes": ["The remaining notes are on the crystal's structure and ground state.", "Few compounds of Pa have been made, so a missing competing phase is likelier than usual.", "A partly filled 5f shell has several states in r²SCAN, and a calculation can end in one that is up to 0.1 eV per atom above the lowest, with another gap and another ranking of the magnetic orders.", "The ground state's moments on protactinium and plutonium are the spins alone, without the orbital moments that spin–orbit coupling brings. The real moments on protactinium and plutonium, and their order, may be quite different, or they may vanish.", "r²SCAN puts the filled 5f levels of protactinium and plutonium too high and the empty ones too low, so the real gap may be much wider than r²SCAN's.", "The ground state's band edges weren't searched for again with spin–orbit coupling, so its gap with that may be too wide. The ground state's two gaps alone don't show whether spin–orbit coupling has inverted the bands.", "r²SCAN+rVV10 can choose the wrong magnetic order, or give one to a crystal that really has none."], "structure": {"cell": {"a": 7.254, "b": 12.567, "c": 8.071, "beta": 107.44}, "sites": [["K", "2a", 0, 0, 0], ["K", "4g", 0, 0.3357, 0], ["Pa", "4h", 0, 0.167, 0.5], ["Pu", "2d", 0, 0.5, 0.5], ["Se", "4i", 0.2312, 0, 0.7148], ["Se", "8j", 0.2422, 0.3299, 0.7157]], "relaxed_in": "r²SCAN+rVV10", "starting_structure": "a calculated one from the Alexandria database"}, "ground_state": {"method": "r²SCAN+rVV10", "program": "dft", "energy_above_hull_meV_per_atom": 19, "magnetic_order": "antiferromagnetic"}, "notes_on_the_results": {"notes": ["The calculation in r²SCAN+rVV10 gave no ordering temperature. The couplings were to be fitted to the energies of collinear orders. 15 runs were made, in cells of up to 24 atoms, of which 2 are left out, for moments that changed their sizes or directions. The k-meshes have 30 to 64 points. That leaves too few to fix the couplings, so there are no values. Spins that turn over or change size with their order don't follow a Heisenberg model."]}, "run_times": {"this_calculation": ["r²SCAN+rVV10 single point, 15 runs (spin-polarised): from 2.0 min (24 atoms, 30 k-points) to 26 min (24 atoms, 32 k-points) on 16 vCPUs, summing to 2.3 h."]}}